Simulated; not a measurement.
{"formula": "SrSnO3", "space_group": "Imma", "property": "core-level binding energy in X-ray photoemission", "of": {"line": "O 1s"}, "method": {"name": "HSE06 without the valence electrons' spin–orbit coupling, with a core electron taken out of one atom in a supercell of 80 atoms, and the valence electrons relaxed (ΔSCF)", "program": "dft", "known_error": "In our tests without moments, this calculation in HSE06 missed 25 measured lines of B to Ti by 0.45 eV on average, mostly on the low side."}, "notes": ["The hole leaves the supercell charged. The DFT code adds 0.51 eV for its periodic images, with the electrons' permittivity of 3.9 to 4.0 that it gives in r²SCAN.", "Counted from the valence band's top, an energy tells as much of that top as of the atom's charge, and a spectrum that is counted from the Fermi level would lie higher.", "The sites of O are numbered as the structure lists them, and a value without a site is the mean over its atoms.", "The energies are the calculation's own, with no measured line to set their scale. In the supercell, the DFT code's search for a lower state of the electrons was off. Satellites, vibrations and surfaces are left out.", "The remaining notes are on the crystal's structure and ground state.", "The gap in r²SCAN is typically 20 to 30% too narrow, by our tests."], "values": {"binding_energy_from_the_valence_band_top_eV": 526.43, "binding_energy_from_the_valence_band_top_by_site_eV": {"O1": 526.4, "O2": 526.45}, "counted_from": "the valence band's top"}, "structure": {"cell": {"a": 5.717, "b": 8.051, "c": 5.763}, "sites": [["Sr", "4e", 0, 0.25, 0.4927], ["Sn", "4a", 0, 0, 0], ["O", "4e", 0, 0.25, 0.9268], ["O", "8g", 0.25, 0.0402, 0.25]], "relaxed_in": "r²SCAN", "starting_structure": "a calculated one from the Materials Project"}, "ground_state": {"method": "r²SCAN", "program": "dft", "energy_above_hull_meV_per_atom": 0, "magnetic_order": "none"}, "notes_on_the_results": {"notes": ["The same calculation in plain r²SCAN gives a mean of 527.90 eV. Part of that difference is the core's own, and alike in all of the element's crystals."]}, "run_times": {"this_property": ["HSE06 single point (10 atoms, 32 k-points): 8 s on 16 vCPUs (AMD EPYC).", "r²SCAN DFPT permittivity and Born charges with their ground state (10 atoms, 5×5×5 k-mesh, 5×5×5 k-mesh for the density and further k-points of its own for the field's response): 13 s on 16 vCPUs (AMD EPYC).", "pydefect, image-charge correction: 2 s on 4 vCPUs (Intel Xeon).", "HSE06 ΔSCF core-level binding energy from a ground state and a spin-polarised core-hole run, 2 runs (80 atoms, 4 k-points): 13 to 25 min each on 32 vCPUs (AMD EPYC).", "r²SCAN single point (10 atoms, 32 k-points): 4 s on 4 vCPUs (AMD EPYC).", "r²SCAN ΔSCF core-level binding energy from a ground state and a spin-polarised core-hole run, 2 runs (80 atoms, 4 k-points): 40 to 61 s each on 16 vCPUs (AMD EPYC).", "Together these used 21 vCPU-hours."]}}